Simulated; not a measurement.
{"formula": "Mo", "space_group": "Im-3m", "property": "sound speeds, the Debye temperature, and rough estimates of the thermal conductivity", "method": {"name": "Christoffel's equation for sound, starting from the crystal as relaxed in vdW-DF-cx", "program": "VASP 6.6.1", "run_in": "vdW-DF-cx", "by_quantity": ["Debye temperature, longitudinal speed of sound, transverse speed of sound: vdW-DF-cx, from the elastic constants"], "in_general": "The elastic constants, from strained cells in the ground state's own method, give the speeds and the Debye temperature. Cahill's model gives the conductivity of a glass, and Slack's formula a rough one for the crystal, with no scattering calculated and the anharmonicity guessed from Poisson's ratio. In our test on 51 measured crystals, with r²SCAN's elastic constants, Slack's was typically off by a factor of 2.6, either way. The ground state's own program gives the stresses. Our own scripts fit the elastic constants to them, and apply the published formulas."}, "values": {"longitudinal_sound_speed_of_a_polycrystal_in_km/s": 6.57, "shear_sound_speed_of_a_polycrystal_in_km/s": 3.48, "Debye_mean_of_the_sound_speeds_in_km/s": 3.88, "highest_sound_speed_in_any_direction_in_km/s": 6.88, "lowest_sound_speed_in_any_direction_in_km/s": 3.21, "acoustic_impedance_of_a_polycrystal_in_MRayl": 67.9, "Debye_temperature_from_the_elastic_constants_in_K": 464, "least_lattice_thermal_conductivity_at_300_K_by_Cahill's_model_in_W/(m_K)": 1.03, "lattice_thermal_conductivity_at_300_K_by_Slack's_formula_in_W/(m_K)": null}, "structure": {"cell": {"a": 3.135}, "sites": [["Mo", "2a", 0, 0, 0]], "relaxed_in": "vdW-DF-cx", "starting_structure": "a measured one from the Crystallography Open Database"}, "notes_on_the_results": {"notes": ["Sound, from the elastic constants by VASP's vdW-DF-cx: in a polycrystal 6.57 km/s lengthwise and 3.48 in shear, from a bulk modulus of 279 GPa, a shear modulus of 125 GPa and a density of 10.34 g/cm³. Its acoustic impedance is 67.9 MRayl.", "The three waves' speeds in km/s are 6.88, 3.21 and 3.21 along a. Over all directions they range from 3.21 to 6.88.", "Debye temperature: 464 K, from a mean speed of 3.88 km/s, which is over the single crystal's directions and weights the slowest waves most.", "Cahill's model gives 1.03 W/(m K) at 300 K for the conductivity that its lattice would have as a glass, which is roughly the least that it could have.", "In vdW-DF-cx it is a metal, whose electrons carry and scatter heat, so Slack's estimate is left out."]}, "run_times": {"this_calculation": ["The learned potential PET-OMat, finite-difference Hessian to precondition DFT's relaxation, 2 runs (1 atom): 1 s each on 4 vCPUs (Intel Xeon).", "VASP, vdW-DF-cx relaxation in a fixed cell for the elastic constants, 2 runs (1 atom, 30×30×30 k-mesh, 1 step): 75 s to 2.1 min each on 16 vCPUs (Intel Xeon).", "Together these used 53 vCPU-minutes."]}}